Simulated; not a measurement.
{"formula": "Cs2MgHg2Te4", "space_group": "C2/m", "property": "electric field gradients and quadrupole couplings", "method": {"name": "r²SCAN+rVV10", "program": "dft", "known_error": "These runs use's own PAW data, which differ from the ground state's."}, "notes": ["The gradients are for atoms at rest. Vzz is the tensor's principal value of largest size. A coupling is the size of eQVzz/h, for the isotope's tabulated quadrupole moment Q (Stone, IAEA, INDC(NDS)-0833, 2021). A site's number counts its element's sites in the structure's order.", "Spin–orbit coupling is left out, which can move the gradients at and beside Hg and Te. In our tests it moved some heavy elements' by next to nothing, and Bi's in Bi₂Se₃ by over half.", "We haven't compared a gradient at Hg with measurement, so the known error doesn't cover it.", "The remaining notes are on the crystal's structure and ground state.", "Without spin–orbit coupling, a narrow gap in r²SCAN+rVV10 of a compound of Sb, Te, Hg or Tl can be too wide as well as too narrow.", "With spin–orbit coupling a gap in r²SCAN+rVV10 is usually too narrow, so it needn't be nearer the real one than the gap without."], "caution": "Some of these results are doubtful; see the notes after them.", "values": {"sites": {"Cs": {"Vzz_1e21_V_per_m2": -3.25, "asymmetry": 0.87, "isotope": "133Cs", "quadrupole_coupling_size_MHz": 0.269, "highest_NQR_line_MHz": 0.053}, "Mg": {"Vzz_1e21_V_per_m2": 2.45, "asymmetry": 0.13, "isotope": "25Mg", "quadrupole_coupling_size_MHz": 11.8, "highest_NQR_line_MHz": 3.53}, "Hg": {"Vzz_1e21_V_per_m2": -12.2, "asymmetry": 0.19, "Vzz_axis": "at 15° to its shortest bond (to Te)", "isotope": "201Hg", "quadrupole_coupling_size_MHz": 114, "highest_NQR_line_MHz": 57.2}, "Te1": {"Vzz_1e21_V_per_m2": -9.33, "asymmetry": 0.13}, "Te2": {"Vzz_1e21_V_per_m2": 34.7, "asymmetry": 0.43}}}, "structure": {"cell": {"a": 17.444, "b": 4.458, "c": 8.702, "beta": 107.25}, "sites": [["Cs", "4i", 0.1261, 0, 0.5626], ["Mg", "2a", 0, 0, 0], ["Hg", "4i", 0.3338, 0, 0.0333], ["Te", "4i", 0.2026, 0, 0.1858], ["Te", "4i", 0.4929, 0, 0.2223]], "relaxed_in": "r²SCAN+rVV10", "starting_structure": "a calculated one from the Alexandria database"}, "ground_state": {"method": "r²SCAN+rVV10", "program": "dft", "energy_above_hull_meV_per_atom": 39, "magnetic_order": "none"}, "notes_on_the_results": {"notes": ["Where the asymmetry is near 1, Vzz's sign and axis say little."]}, "run_times": {"this_property": ["r²SCAN+rVV10 single point with electric field gradients (9 atoms, 135 k-points): 35 s on 4 vCPUs (Intel Xeon)."]}}